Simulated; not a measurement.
{"material": "PtS₂ on H-MoTe₂, parallel", "series": ["One layer on H-MoTe₂, parallel, on a common lattice: the upper layer changes", "PtS₂ on one layer, parallel, on a common lattice: the lower layer changes"], "method": "Plane-wave PAW DFT in VASP, with static nuclei and a dipole correction, for a free-standing stack. It's relaxed in r²SCAN+rVV10 at 400 eV and 12×12 k-points, and again in each of rev-vdW-DF2, optB86b-vdW and LDA, on that method's own lattice. The layers are strained to one lattice, at which their tensions cancel, so there is no moiré. HSE06-D3(BJ) gives single points on the r²SCAN+rVV10 structures, at 350 eV and 9×9 k-points. The RPA is a single point on PBEsol's orbitals at the r²SCAN+rVV10 structures, at 350 eV and 6×6 k-points in a cell 21 Å high, extrapolated from a response of up to 150 eV, without its long-wave term. Levels are generalised Kohn–Sham ones, on the mesh and the lines of symmetry, or for HSE06 on its mesh and at the main method's edges and valleys. Spin–orbit coupling is left out unless it's named, and starts with spin were tried in r²SCAN+rVV10. Each layer's type of structure is assumed, and it may never have been made in that form. The whole upper layer is shifted along the cell's long diagonal, and at each shift only its mean place in the plane is held. Each stacking keeps its symmetry, which in the hollows is threefold. Barriers and stresses are read from a Fourier series through those energies and slopes. Real bilayers switch by moving their walls, so the barrier gives no coercive field. The FFT grids are set by hand, so that compared runs share them, and VASP warns wherever one is under its accurate size.", "definitions": "In the eclipsed stacking the facing anions lie over each other, and the hollow ones are a third and two thirds of the cell's long diagonal from it. A stacking's letters are its planes' sites from the bottom, with capitals for the anions and a space between layers. Two layers are parallel if the sites run the same way from the first plane of each to its second. The binding energy is against the layers alone on the same lattice, per area of one interface, and a spacing is between the facing planes of atoms. The potential's step is the electrostatic potential in the vacuum above less that below, and so is positive where the dipole points up. An electron's vacuum level is that much higher below than above. The polarisation is the dipole per area, which is ε₀ times the step. The moved electrons are those that cross the middle of a gap as the layers are put together.", "known_errors": ["Against measurements, r²SCAN+rVV10's mean absolute error, as a share of their mean, is 16% for the steps of BN's and four dichalcogenides' parallel stacks of 2 to 6 layers (chiefly Wang et al., arXiv:2108.07659, and Cao et al., arXiv:2407.20303; 14 values, mostly too low; 18% in changes between like cases, with 13 of 16 the right way; mark met); 2.8% for a BN bilayer's steps up to 1.7 GPa (arXiv:2609.30491; 5 values, mostly too high; 13% in changes between like cases, with 10 of 10 the right way; mark met); 6% for the splittings at K between the layers of WSe₂ (2 values; 36% in changes between like cases, with 1 of 1 the right way; mark met); 7% for bilayers' shear modes (10 values, mostly too low; 29% in changes between like cases, with 4 of 4 the right way; mark met); 6% for their breathing modes (7 values, mostly too low; 48% in changes between like cases, with 5 of 5 the right way; mark met); 51% for a shear wall's width in WS₂ (Weston et al., arXiv:1911.12664, who don't define it; 1 value, too high; mark missed); 0.3% for hexagonal layers' lattice constants, against their bulk crystals' (11 values, mostly too high; 2.2% in changes between like cases, with 53 of 53 the right way; mark met); 1.6% for the distances between layers' middles, against their bulk crystals' (13 values, mostly too high; 3.4% in changes between like cases, with 67 of 67 the right way; mark met). The marks are our own, and were set beforehand.", "Barriers and binding energies weren't checked against measurements. In an early sample of these bilayers, the bridge's energy differs from the RPA's by 6% (40 cases, and 30% at worst) in r²SCAN+rVV10, and by 77% (40 cases, mostly above, and 124% at worst) in HSE06-D3(BJ). Neither the RPA nor HSE06-D3(BJ) has its own spacings, on which that energy depends steeply.", "The LDA has no long-range dispersion. Its binding energies in an early sample of bilayers differ from r²SCAN+rVV10's by 34% (144 cases, mostly below, and 50% at worst).", "In an early sample, Quantum ESPRESSO differs from VASP by 7% (47 cases, mostly below, and at worst −9.9 against +1.9 mV) in the step, and 11% (56 cases, mostly below, and 18% at worst) in the bridge's energy. Each such percentage is the sum of the differences' sizes over the sum of the values'. A later case can differ by more than the sample's worst.", "A Janus layer's own step differs between the codes through Quantum ESPRESSO's potentials, which were made for PBE. In one MoSSe layer its step is 11% under VASP's with PseudoDojo's and 5% over with SG15's, while harder potentials move VASP's by under 2%.", "Band edges and gaps weren't checked against measurements. These methods' gaps, HSE06's included, are usually under a free layer's quasiparticle gap."], "layers_from_the_bottom": [{"layer": "H-MoTe₂", "structure": "trigonal prismatic (H)", "r²SCAN+rVV10": {"own_lattice_constant_A": 3.536, "strain_percent": -0.13, "size_of_its_own_step_V": 0.0}}, {"layer": "PtS₂", "structure": "octahedral (T)", "r²SCAN+rVV10": {"own_lattice_constant_A": 3.527, "strain_percent": 0.12, "size_of_its_own_step_V": 0.0}}], "symmetry": "The two hollow stackings aren't related by symmetry, so they can differ in energy, and their dipoles needn't be opposite.", "lattice_constant_A": {"r²SCAN+rVV10": 3.532, "rev-vdW-DF2": 3.535, "optB86b-vdW": 3.531, "LDA": 3.491}, "binding_energy_in_the_lower_hollow_meV_per_A2": {"r²SCAN+rVV10": 21.52, "LDA": 16.58}, "stackings": {"first hollow": {"sites": "AbA BcA", "spacing_A": {"r²SCAN+rVV10": 3.153, "rev-vdW-DF2": 3.004, "optB86b-vdW": 3.014, "LDA": 2.84}, "potential's_step_mV": {"r²SCAN+rVV10": -387.8, "rev-vdW-DF2": -481.1, "optB86b-vdW": -470.0, "LDA": -534.3, "HSE06-D3(BJ)": -306.6}, "upward_force_left_on_the_upper_layer_eV_per_A_per_cell": {"HSE06-D3(BJ)": -0.169}, "electrons_moved_up_1e12_per_cm2": {"r²SCAN+rVV10": [12.49]}, "shear_mode_of_rigid_layers_per_cm": {"r²SCAN+rVV10": 19.2, "rev-vdW-DF2": 21.6, "optB86b-vdW": 21.4, "LDA": 25.5}, "breathing_mode_of_rigid_layers_per_cm": {"r²SCAN+rVV10": 26.4, "rev-vdW-DF2": 28.2, "optB86b-vdW": 27.9, "LDA": 31.2}, "gap_eV": {"r²SCAN+rVV10": 0.831, "rev-vdW-DF2": 0.808, "rev-vdW-DF2 with spin–orbit coupling": 0.687, "optB86b-vdW": 0.803, "LDA": 0.833, "HSE06": 1.163}, "valence_and_conduction_edges_against_the_vacuum_above_eV": {"r²SCAN+rVV10": [-5.456, -4.625], "rev-vdW-DF2": [-5.585, -4.777], "rev-vdW-DF2 with spin–orbit coupling": [-5.46, -4.774], "optB86b-vdW": [-5.524, -4.721], "LDA": [-5.588, -4.755], "HSE06": [-5.509, -4.346]}, "their_places": {"r²SCAN+rVV10": ["K, with 100% and 0% on the layers from the bottom", "0.73 of the way from Γ to K, with 10% and 90% on the layers from the bottom"], "rev-vdW-DF2 with spin–orbit coupling": ["K, with 100% and 0% on the layers from the bottom", "0.73 of the way from Γ to K, with 16% and 84% on the layers from the bottom"], "HSE06": ["K, with 100% and 0% on the layers from the bottom", "0.50 of the way from Γ to M, with 10% and 90% on the layers from the bottom"]}}, "second hollow": {"sites": "AbA CaB", "energy_over_the_first_hollow_meV_per_cell": {"r²SCAN+rVV10": 16.93, "optB86b-vdW": 22.43, "LDA": 34.04, "HSE06-D3(BJ)": 36.93, "RPA@PBEsol": 16.55}, "spacing_A": {"r²SCAN+rVV10": 3.272, "rev-vdW-DF2": 3.149, "optB86b-vdW": 3.157, "LDA": 3.028}, "potential's_step_mV": {"r²SCAN+rVV10": -207.2, "rev-vdW-DF2": -277.4, "optB86b-vdW": -270.2, "LDA": -258.7, "HSE06-D3(BJ)": -126.4}, "upward_force_left_on_the_upper_layer_eV_per_A_per_cell": {"HSE06-D3(BJ)": -0.155}, "electrons_moved_up_1e12_per_cm2": {"r²SCAN+rVV10": [6.43]}, "shear_mode_of_rigid_layers_per_cm": {"r²SCAN+rVV10": 15.0, "rev-vdW-DF2": 16.2, "optB86b-vdW": 16.1, "LDA": 17.9}, "breathing_mode_of_rigid_layers_per_cm": {"r²SCAN+rVV10": 26.2, "rev-vdW-DF2": 27.2, "optB86b-vdW": 26.9, "LDA": 28.3}, "gap_eV": {"r²SCAN+rVV10": 0.61, "rev-vdW-DF2": 0.56, "rev-vdW-DF2 with spin–orbit coupling": 0.429, "optB86b-vdW": 0.562, "LDA": 0.618, "HSE06": 0.96}, "valence_and_conduction_edges_against_the_vacuum_above_eV": {"r²SCAN+rVV10": [-5.274, -4.664], "rev-vdW-DF2": [-5.378, -4.818], "rev-vdW-DF2 with spin–orbit coupling": [-5.246, -4.818], "optB86b-vdW": [-5.322, -4.76], "LDA": [-5.425, -4.807], "HSE06": [-5.325, -4.366]}, "their_places": {"r²SCAN+rVV10": ["K, with 99% and 1% on the layers from the bottom", "0.70 of the way from Γ to K, with 5% and 95% on the layers from the bottom"], "rev-vdW-DF2 with spin–orbit coupling": ["K, with 98% and 2% on the layers from the bottom", "0.70 of the way from Γ to K, with 7% and 93% on the layers from the bottom"], "HSE06": ["K, with 99% and 1% on the layers from the bottom", "0.70 of the way from Γ to K, with 5% and 95% on the layers from the bottom"]}}, "bridge": {"sites": "midway between the hollows", "energy_over_the_first_hollow_meV_per_cell": {"r²SCAN+rVV10": 29.99, "LDA": 49.61, "HSE06-D3(BJ)": 60.43, "RPA@PBEsol": 27.91}, "spacing_A": {"r²SCAN+rVV10": 3.359, "LDA": 3.119}, "potential's_step_mV": {"r²SCAN+rVV10": -251.5, "LDA": -332.6, "HSE06-D3(BJ)": -172.9}, "upward_force_left_on_the_upper_layer_eV_per_A_per_cell": {"HSE06-D3(BJ)": -0.149}}, "eclipsed": {"sites": "AbA AbC", "energy_over_the_first_hollow_meV_per_cell": {"r²SCAN+rVV10": 101.35, "optB86b-vdW": 113.16, "LDA": 123.66, "HSE06-D3(BJ)": 197.48}, "spacing_A": {"r²SCAN+rVV10": 3.975, "rev-vdW-DF2": 3.881, "optB86b-vdW": 3.881, "LDA": 3.881}, "potential's_step_mV": {"r²SCAN+rVV10": -113.5, "rev-vdW-DF2": -168.1, "optB86b-vdW": -159.7, "LDA": -145.4, "HSE06-D3(BJ)": -54.5}, "upward_force_left_on_the_upper_layer_eV_per_A_per_cell": {"HSE06-D3(BJ)": -0.111}}}, "sliding_between_the_hollows": {"change_in_the_step_from_the_first_to_the_second_mV": {"r²SCAN+rVV10": 180.6, "rev-vdW-DF2": 203.7, "optB86b-vdW": 199.8, "LDA": 275.7, "HSE06-D3(BJ)": 180.3}, "half_the_change_in_polarisation_pC_per_m": {"r²SCAN+rVV10": 0.799, "rev-vdW-DF2": 0.902, "optB86b-vdW": 0.885, "LDA": 1.22, "HSE06-D3(BJ)": 0.798}, "methods_agree_on_that_change's_sign": "yes", "methods_agree_on_the_lower_hollow": "yes", "barrier_from_the_lower_hollow_meV_per_cell": {"r²SCAN+rVV10": 30.51, "LDA": 50.88}, "barrier_from_the_lower_hollow_meV_per_A2": {"r²SCAN+rVV10": 2.824, "LDA": 4.819}, "barrier_from_the_higher_hollow_meV_per_cell": {"r²SCAN+rVV10": 13.57, "LDA": 16.84}, "largest_shear_stress_out_of_the_lower_hollow_MPa": {"r²SCAN+rVV10": 652.0, "optB86b-vdW": 793.0, "LDA": 1121.0}}, "r²SCAN+rVV10_along_the_long_diagonal": {"shift_from_the_eclipsed_stacking_A": [0.0, 1.019, 2.039, 2.549, 3.058, 3.568, 4.078, 5.097], "energy_meV_per_cell": [101.35, 68.62, 0.0, 15.83, 29.99, 25.85, 16.93, 70.36], "spacing_A": [3.975, 3.661, 3.153, 3.249, 3.359, 3.332, 3.272, 3.675], "potential's_step_mV": [-113.5, -190.0, -387.8, -331.6, -251.5, -214.7, -207.2, -163.8]}, "second_code": {"method": "rev-vdW-DF2 in Quantum ESPRESSO, with PseudoDojo's norm-conserving potentials at 90 Ry, on VASP's structures", "bridge's_energy_over_the_first_hollow_meV_per_cell": {"Quantum ESPRESSO": 33.06}, "first_hollow's_step_mV": {"VASP": -481.1, "Quantum ESPRESSO": -470.4}}, "r²SCAN+rVV10_structure_in_the_first_hollow": {"cell_A": [[3.0584, -1.7658, 0.0], [3.0584, 1.7658, 0.0], [0.0, 0.0, 24.0]], "fractional_positions": {"Te": "0.0000 0.0000 0.3075; 0.0000 0.0000 0.4574", "Mo": "0.3333 0.3333 0.3824", "S": "0.3333 0.3333 0.5888; 0.0000 0.0000 0.6926", "Pt": "0.6667 0.6667 0.6405"}}, "run_times": ["rev-vdW-DF2 single point in Quantum ESPRESSO, 3 runs (6 atoms): 457 to 565 s each on 16 vCPUs (AMD EPYC)."]}